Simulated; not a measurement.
{"film": "amorphous InGaZnO₄", "defect": "one H in an oxygen vacancy", "series": "Single H atoms in oxygen vacancies in amorphous InGaZnO₄, from site to site", "method": "Plane-wave PAW DFT in our DFT code, at the one k-point (¼, ¼, ¼) and at the film's own fixed lattice. r²SCAN found the structures, with the middle of a smooth cutoff at 330 eV in the searches and then at 540 eV. HSE06, DD-PBE0 and HISS are single points at those structures, at 510 eV. DD-PBE0 has 1/ε∞ = 0.276 of exact exchange, by the film's calculated ε∞, and HISS is a double range-separated hybrid. An even number of electrons was relaxed without spin, and then tested for a lower magnetic state in r²SCAN, but in the hybrids only at saddles with a narrow gap. \"HSE06, relaxed\" is no single point, but has each structure converged again in HSE06. At each charge DFT relaxed starting structures about the site, and for a full shell that stayed there a learned potential proposed more. The lowest form at the site was taken, which needn't be the lowest in the cell. Where hops were searched, it then settled, step by step, into any lower minimum that it reaches with its electrons kept, either over less than 0.2 eV or, if that minimum is no hop away, by a way no higher than its lowest hop. Values are for the settled form unless they say otherwise. Only forms with the H on metal were searched, and a hydroxyl beside trapped electrons may lie lower. Further electrons count as the defect's if a metal within 4.2 Å of the H has a good share of them, so their trap may be a new bond beside it. Some starts at −1 moved metals or an O by 1 to 3 Å to make room for one, and how fast such a form arises is unknown. The learned potential followed up only the first round of those starts, and only where that gave a new or lower form. A formation energy has the Fermi level at the conduction edge, counts O from ½O₂ and H from ½H₂ at rest, and has Kumagai and Oba's correction for a charge's images. A level (q/q′) is the Fermi level at which those charges tie. Levels are counted from the same method's conduction edge in the perfect cell, with its atoms at rest, so a negative one is in the gap and a positive one in the band. That edge is at Γ, from a 2×2×2 mesh. Electrons that spread over more than a quarter of the atoms are the band's, and give no value. Atoms' shares and charges, lengths and harmonic wavenumbers are r²SCAN's. A free energy adds the ideal gas and three modes for each atom that comes or goes, and no other change in the film's vibrations or edges. To see whether the glass itself had relaxed, each full shell's form was undone, with any missing O put back in the best of up to 25 holes. A form one hop away wasn't, and may include such a gain. It's the end of one of the lowest few hops, and others may end lower. In, Ga and Zn count as bonded to O within 2.65, 2.35 and 2.5 Å, and to H within 2.45, 2.2 and 2.25. A bond to O is broken or made if it passes that by 0.15 Å on both sides. Coordinates are in Å from the O, the vacant site, the H or the middle of two H.", "film's_making": "The film is modelled by 8 cubic, periodic and stoichiometric cells of 168 atoms, with no surface and no hydrogen of their own. A learned potential cooled each from a melt, at 10 K/ps from 1,900 to 700 K, at no pressure. r²SCAN relaxed the cells to zero pressure, though a cube keeps a shear stress of about 1 GPa, and aged them: it put a vacancy (neutral, and +2) or a proton at each O, or a hydride beside each metal atom, relaxed, undid that and relaxed again, and kept any form that was over 0.04 eV lower with no O–O or metal–metal bond. A wider search can still find lower ones. A sputtered or ALD film isn't made so, and its structure may differ.", "known_errors": "At 34 sites r²SCAN's search was repeated with twice the effort and another seed. Of their 60 forms, 49 kept their energy within 0.05 eV. Seven came out lower, by up to 0.4 eV (about 30% of r²SCAN's gap), and four higher, by up to 0.75. Forms in five compositions were relaxed again in cells eight times as large, in r²SCAN at the lower cutoff and with no new search. Some bare vacancies then gave their electrons to the band, and fell by 0.4 to 1.5 eV (30% of r²SCAN's gap or more), so the small cell can hold forms that a film wouldn't. They were all three neutral ones whose filled level lay within 0.3 eV of the conduction edge, three of 13 from there to 0.7, and seven of nine at +1 within 0.6, but none of 13 deeper forms. With electrons kept at the defect, 39 levels moved by 0.05 eV (root mean square; 4% of that gap), and 81 formation energies by 0.06, but 20 others, in which more than five atoms move over 0.5 Å, by 0.18 (15%). At the same structures, 16 r²SCAN levels differed in VASP by 0.04 eV, and 40 formation energies by 0.07 (root mean squares; 3 and 5% of the gap). From each method's conduction edge, 29 levels lay on average 0.57 eV higher in r²SCAN than in the RPA with G₀W₀'s edge, and 0.40 higher in HSE06 (19 and 14% of G₀W₀'s gap). DD-PBE0's and HISS's differed from the RPA's by 2 and 5% of it (root mean squares), though their gaps are 17% wider. Those tests were made before starts that rearrange the film were added at −1. With about twice the starts, that form's energy then stayed within 0.05 eV at 11 of 16 sites, fell at two, by up to 0.7 eV (about half of r²SCAN's gap), and rose at three, by up to 0.5. In cells eight times as large, 20 forms with two electrons trapped beside one H were relaxed again too. Five of the nine whose filled level lay over r²SCAN's conduction edge or within 0.3 eV of it gave them to the band, but none of 11 deeper ones. With their electrons kept, their levels moved by 0.05 eV (root mean square; 3% of r²SCAN's gap). ", "lab_check": "We found no measured thermodynamic level or formation energy of this defect in an amorphous film, so those and their trends with composition are unchecked. In crystalline ZnO, r²SCAN makes H on an O site a shallow donor, as is observed. Five of hydrogen's harmonic wavenumbers in crystalline ZnO and In₂O₃ were 5.3% from measured ones in r²SCAN (root mean square, with the stretches' anharmonicity taken out), which just misses our bar of 5%. This defect's two were 8% low and 5% high. HSE06's gap of amorphous InGaZnO₄ is 21% under measured ones, and DD-PBE0's and HISS's are 8 to 9% over.", "cell": {"atoms": "In24 Ga24 Zn24 O96", "side_Å": 12.92, "film's_density_g/cm³": 5.84}, "site": "cell 8, site 155 (In3Zn), an O that was chosen at random, apart from its cell's others", "that_O_in_the_perfect_film": {"its_metals_(and_how_many_O_each_has)": "In at 2.06 Å (4 O), Zn at 2.16 Å (5 O), In at 2.21 Å (6 O), In at 2.24 Å (6 O)", "Bader_charge_e": -1.27, "electron's_potential_energy_over_the_mean_at_O_eV": 0.2, "atoms_within_3.5_Å_xyz": "O 0.00 0.00 0.00; In 1.61 -1.28 -0.14; Zn -0.53 0.45 2.05; In -0.59 0.91 -1.93; In -1.97 -1.06 -0.01; O -1.33 -1.11 -2.18; O 1.26 -0.44 2.46; O -2.46 1.04 -0.93; O -0.69 -2.73 -0.28; O -1.20 2.24 1.58; Zn 0.49 2.84 0.87; O -0.12 2.82 -1.06; O -2.36 -0.51 2.00; O 3.17 -0.17 -1.07; O 2.25 2.05 1.50; O 1.09 0.55 -3.21"}, "cell's_gap_eV": {"r²SCAN": 1.45, "HSE06": 2.57, "DD-PBE0": 3.51, "HISS": 3.45, "HSE06, relaxed": 2.63}, "calculated_static_permittivity_in_the_correction": 13.1, "charges": [{"charge": "+1", "starting_structures": "28", "hydrogen_is": "H on metal", "hydrogen": [{"nearest_O_Å": 2.703, "its_metals": "In at 1.81 Å (3 O), In at 2.21 Å (5 O)", "Bader_charge_e": -0.45}], "from_the_chosen_site_Å": 0.44, "film's_change": {"furthest_move": "Zn by 0.27 Å"}, "atoms_within_3.5_Å_xyz": "H 0.00 0.00 0.00; In 1.34 -1.22 0.10; In -0.97 0.95 -1.74; In -2.43 -1.07 0.29; O -1.67 -1.07 -1.84; O -0.98 -2.59 0.07; O 0.78 -0.36 2.67; Zn -0.99 0.55 2.58; O -0.43 2.77 -0.75; O -2.73 1.01 -0.57; O 2.92 -0.14 -0.81; O 0.76 0.58 -2.94; Zn 0.16 2.91 1.18; O 1.24 -2.52 -1.66; O -1.53 2.26 1.88; O 1.91 2.08 1.75; Ga -0.65 -2.68 -1.89; Zn 3.06 1.61 0.23", "H's_wavenumbers_cm⁻¹": [1430, 744, 651], "formation_energy_eV": {"r²SCAN": 3.11, "HSE06": 3.09, "DD-PBE0": 3.52, "HISS": 3.66, "HSE06, relaxed": 3.11}, "of_which_the_images'_correction_in_r²SCAN_eV": 0.12, "a_lower_form_one_hop_away": {"hop": "from H on metal to a hydroxyl", "barrier_in_r²SCAN_eV": 1.17, "formation_energy_eV": {"r²SCAN": 2.63, "HSE06": 2.52, "DD-PBE0": 2.97, "HISS": 3.26, "HSE06, relaxed": 2.55}}, "to_add_for_a_free_energy_eV": {"for its H, against 0.05 bar of H₂": {"100 °C": 0.29, "250 °C": 0.41}, "note": "Those two gases can't be in equilibrium together. In H₂, water sets a far lower potential for O, which wasn't calculated."}}, {"charge": "0", "starting_structures": "10, of which 7 gave electrons to the conduction band", "hydrogen_is": "H on metal", "hydrogen": [{"nearest_O_Å": 2.599, "its_metals": "Zn at 1.93 Å (4 O), In at 2.00 Å (5 O), In at 2.11 Å (4 O)", "Bader_charge_e": -0.47}], "trapped_electrons": {"of_the_highest_filled_level": "In with 3 O has 24% (and gains 0.47 e), In with 4 O has 7% (and gains 0.25 e)", "closest_of_those_metals": "In–In at 3.15 Å, against 3.59 in the perfect film"}, "from_the_chosen_site_Å": 0.57, "film's_change": {"furthest_move": "Ga by 0.57 Å", "move_over_0.5_Å": "1 Ga and 1 O", "bonds_broken": "1 In–O and 1 Ga–O", "bonds_made": "1 Ga–O"}, "trapped_electrons'_Kohn–Sham_level_eV": {"r²SCAN": 0.13, "HSE06": -0.42, "DD-PBE0": -1.27, "HISS": -0.96, "HSE06, relaxed": -0.48}, "formation_energy_eV": {"r²SCAN": 4.62, "HSE06": 4.44, "DD-PBE0": 4.5, "HISS": 4.83, "HSE06, relaxed": 4.44}}, {"charge": "−1", "starting_structures": "127, of which 77 gave electrons to the conduction band, 5 went to another place or bonding and 3 trapped their charge elsewhere in the film", "hydrogen_is": "H on metal", "hydrogen": [{"nearest_O_Å": 2.831, "its_metals": "In at 1.81 Å (4 O), In at 1.96 Å (4 O)", "Bader_charge_e": -0.43}], "trapped_electrons": {"of_the_highest_filled_level": "In with 3 O has 24% (and gains 0.83 e), Zn with 3 O has 18% (and gains 0.39 e)", "closest_of_those_metals": "In–Zn at 2.60 Å, against 2.93 in the perfect film"}, "from_the_chosen_site_Å": 0.48, "film's_change": {"furthest_move": "O by 3.19 Å", "move_over_0.5_Å": "12 O, 3 In, 5 Zn and 1 Ga", "bonds_broken": "12 In–O, 1 Ga–O and 4 Zn–O", "bonds_made": "5 In–O, 1 Ga–O and 3 Zn–O"}, "atoms_within_3.5_Å_xyz": "H 0.00 0.00 0.00; In 1.18 -1.37 -0.14; In -1.01 0.84 -1.45; O -1.68 -1.00 -2.05; O 0.63 -0.37 2.75; Zn -1.38 0.14 2.51; O 2.66 -0.14 -1.08; O -0.47 2.76 -0.75; O -1.06 -2.79 -0.08; Zn -0.08 2.83 1.22; O 1.80 2.06 1.60; Zn 2.78 1.52 0.03; O 0.49 0.69 -3.08; O -1.48 1.99 2.15; In -2.55 -1.74 1.16; O 1.06 -2.60 -1.86; O -2.93 1.54 -1.12", "H's_wavenumbers_cm⁻¹": [1517, 914, 622], "trapped_electrons'_Kohn–Sham_level_eV": {"r²SCAN": -0.75, "HSE06": -1.45, "DD-PBE0": -2.32, "HISS": -2.04, "HSE06, relaxed": -1.48}, "formation_energy_eV": {"r²SCAN": 4.56, "HSE06": 3.96, "DD-PBE0": 3.58, "HISS": 3.77, "HSE06, relaxed": 3.88}, "of_which_the_images'_correction_in_r²SCAN_eV": 0.09, "to_add_for_a_free_energy_eV": {"note": "Those two gases can't be in equilibrium together. In H₂, water sets a far lower potential for O, which wasn't calculated."}}], "level_(+1/−1)_from_the_conduction_edge_eV": {"r²SCAN": 0.73, "HSE06": 0.43, "DD-PBE0": 0.03, "HISS": 0.05, "HSE06, relaxed": 0.39}, "that_level_with_the_lower_forms_one_hop_away_eV": {"r²SCAN": 0.97, "HSE06": 0.72, "DD-PBE0": 0.3, "HISS": 0.25, "HSE06, relaxed": 0.67}, "stable_charge_at_the_conduction_edge,_before_any_hop": {"r²SCAN": "+1", "HSE06": "+1", "DD-PBE0": "+1", "HISS": "+1", "HSE06, relaxed": "+1"}, "those_methods_agree_on_it": true, "formation_energy_of_this_site's_vacancy_with_no_H,_before_any_settling_elsewhere,_by_charge_eV": {"+2": {"r²SCAN": 3.88, "HSE06": 4.16, "DD-PBE0": 5.03, "HISS": 5.28, "HSE06, relaxed": 4.21}, "0": {"r²SCAN": 3.43, "HSE06": 3.13, "DD-PBE0": 3.19, "HISS": 3.52, "HSE06, relaxed": 3.12}}, "energy_of_filling_it_from_H₂,_for_each_H,_with_electrons_at_the_conduction_edge_eV": {"from charge 0 to +1": {"r²SCAN": -0.32, "HSE06": -0.03, "DD-PBE0": 0.33, "HISS": 0.14, "HSE06, relaxed": -0.01}, "from charge +2 to +1": {"r²SCAN": -0.77, "HSE06": -1.06, "DD-PBE0": -1.51, "HISS": -1.62, "HSE06, relaxed": -1.1}}, "notes": ["At charge 0, in r²SCAN, HSE06 and relaxed HSE06, the highest filled level lies over the conduction edge or within 0.6 eV of it, so in a larger cell the band may take its electrons.", "At charge −1, the film doesn't go back once the defect is undone, but in r²SCAN stays 1.77 eV over where it began."], "note_on_the_runs": "A run of rough relaxations has up to four, with the time of all and the steps of the longest.", "run_times": ["rough r²SCAN relaxations of a search, in our DFT code, 15 runs (168 atoms): 45 to 337 s each on 8 vCPUs (AMD EPYC, Intel Xeon).", "relaxations with a learned potential, and not DFT, 2 runs (168 atoms): 6 to 7 s each on one shared H100.", "rough r²SCAN relaxations of a search, in our DFT code, 63 runs (168 atoms): 131 to 2,225 s each on 4 vCPUs (AMD EPYC, AMD EPYC 9755, Intel Xeon).", "r²SCAN relaxation and single point, in our DFT code, 5 runs (168 atoms): 189 to 643 s each on 8 vCPUs (AMD EPYC, AMD EPYC 9755, Intel Xeon).", "single points in HSE06, DD-PBE0, HISS, with the search for lower states, in our DFT code, 3 runs (168 atoms): 39 to 144 s each on one H100.", "HSE06 relaxation and single point, in our DFT code, 3 runs (168 atoms): 23 to 59 s each on one H100.", "single points in HSE06, DD-PBE0, HISS, with the search for lower states, in our DFT code, 2 runs (168 atoms): 46 to 57 s each on one H200.", "HSE06 relaxation and single point, in our DFT code, 2 runs (168 atoms): 24 to 29 s each on one H200.", "r²SCAN force constants by finite differences, in our DFT code, 3 runs (168 atoms): 177 to 283 s each on 8 vCPUs (AMD EPYC, AMD EPYC 9755).", "the molecule O₂ in each method, in our DFT code (2 atoms): 231 s on 8 vCPUs (AMD EPYC).", "the molecule H₂ in each method, in our DFT code (2 atoms): 114 s on 8 vCPUs (AMD EPYC).", "r²SCAN relaxation and single point, in our DFT code (168 atoms): 18 s on one H100.", "single points in r²SCAN, HSE06, DD-PBE0, HISS, with the search for lower states, in our DFT code (168 atoms): 133 s on one H100.", "single points in HSE06, with the search for lower states, in our DFT code (168 atoms): 36 s on one H200."]}